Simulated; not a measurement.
{"formula": "Sr3V2H2O5", "space_group": "Immm", "property": "magnetic ground state among collinear orders", "method": {"name": "r²SCAN", "program": "dft", "known_error": "On insulators without a U in our tests, it told rightly whether a magnet has a net moment or is an antiferromagnet in 124 of 135, missed measured ordered moments by 0.4 μB on average, and gave an order to 9 of 22 that really have none. Its competing phases and elements may have used one too. Put on one zero, their energies agreed within 0.13 meV per atom in nine of ten, but about one magnetic run in fifty ended in another state."}, "notes": ["The moments are spins alone, and a site's is that within a sphere whose radius is about 0.4 of its atom's shortest bond."], "caution": "Some of these results are doubtful; see the notes after them.", "structure": {"cell": {"a": 3.66, "b": 3.908, "c": 20.593}, "sites": [["Sr", "2a", 0, 0, 0], ["Sr", "4i", 0, 0, 0.1861], ["V", "4i", 0, 0, 0.4035], ["O", "2c", 0.5, 0.5, 0], ["O", "4i", 0, 0, 0.3071], ["O", "4j", 0.5, 0, 0.0951], ["H", "4j", 0.5, 0, 0.4037]], "relaxed_in": "r²SCAN", "starting_structure": "a calculated one from the Materials Cloud three-dimensional crystals database, as copied in the data set Massive Atomic Diversity"}, "values": {"magnetic_order": "antiferromagnetic", "kind_of_order_is_decided_in_this_method": true, "net_moment_μB_per_formula_unit": 0.0, "site_moments_μB": {"V": [1.27, -1.27]}, "list_of_orders": [{"order": "the ground state's order (spins opposed in all of the V–V pairs at 3.66 Å, all at 3.88 Å and all at 4.02 Å)", "energy_meV_per_magnetic_atom": -121}, {"order": "spins opposed in none of the V–V pairs at 3.66 Å, all at 3.88 Å and all at 4.02 Å", "energy_meV_per_magnetic_atom": -103}, {"order": "spins opposed in all of the V–V pairs at 3.66 Å, all at 3.88 Å and none at 4.02 Å", "energy_meV_per_magnetic_atom": -79}, {"order": "spins opposed in none of the V–V pairs at 3.66 Å, all at 3.88 Å and none at 4.02 Å", "energy_meV_per_magnetic_atom": -61}, {"order": "parallel spins", "energy_meV_per_magnetic_atom": 0}]}, "ground_state": {"method": "r²SCAN", "program": "dft", "energy_above_hull_meV_per_atom": 0}, "notes_on_the_results": {"notes": ["By their coarse meshes of k-points, the list's energies can be several meV off.", "Spins are opposed in all of the V–V pairs at 3.66 Å and in all at 3.91 Å. The pairs that O bridges at over 140° are V–O–V at 3.91 Å (178°) and 3.97 Å (180°), all opposed.", "This is the lowest state found from 11 collinear starts. The list's distances and energies, per V, are from rougher runs with fewer k-points, on the structure relaxed from parallel spins. With the two compared states relaxed and with the full k-points, this state lies 134 meV per V below parallel spins. The list leaves out further states, from −38 up. In the list, the state at 0 is a metal.", "Without a U, the gap in r²SCAN of a compound with moments on an open d shell can be several times too narrow."]}}